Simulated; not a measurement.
{"formula": "BaCuO2", "space_group": "P4/mmm", "property": "orbital make-up of the electronic states", "method": {"name": "r²SCAN, with Löwdin's projections of the states", "program": "our DFT code", "known_error": "In our tests on 61 crystals, our DFT code and VASP agreed within 0.05 eV on a centre and 1 point on a share nine times in ten, but another choice of orbitals often changes a share by 10 to 60% of itself, and typically moves a centre by 0.1 eV, or by 0.3 for an early metal's d and 0.7 for a metal's p."}, "notes": ["Our DFT code projects the states on free atoms' orbitals, made orthogonal by Löwdin's method, and our own script averages over energy, so counts and shares are approximate.", "A shell's centre is the mean energy of the middle 80% of its filled states, over all its element's atoms, and its marks are the means around their 10% and 90% points. Its count includes its share of the bonds, so a formally empty shell has one too.", "What a shell has below the lowest energy that is counted, as in the 2s bands of N, O and F, is left out, so its count can be short.", "Energies are from the Fermi level, and states are counted down to −12 eV, or −17 for Ba 5p. A shell may have gaps between its marks, so its centre is a mean and needn't be a level. Weight in a distant band can pull a mark far out, and the centre too.", "Densities of states are of both spins, and are converged to about 5%, except beside narrow peaks and in dips. Those at the Fermi level are averaged over about 0.1 eV, so beside a steep edge they take in its tail.", "The rest of the states lies in shells that aren't named, such as most elements' outer s, or in no orbital, as between the atoms. Most metals' empty p shells aren't projected on, so their neighbours' counts and shares take in part of that weight.", "The empty d shell of Ba is projected on for the shares, and not for the counts.", "The d shell of Ba is wide enough to take in part of the neighbours' states, so its weight at the Fermi level can be too high.", "These states are calculated without spin–orbit coupling, which would split Ba 5p.", "The remaining notes are on the crystal's structure and ground state.", "Without a U, r²SCAN can turn an insulating oxide or halide with moments into a metal.", "r²SCAN can give a metal moments that are too large, or that the real one lacks, and can choose the wrong order."], "structure": {"cell": {"a": 3.967, "c": 3.83}, "sites": [["Ba", "1a", 0, 0, 0], ["Cu", "1d", 0.5, 0.5, 0.5], ["O", "2e", 0, 0.5, 0.5]], "relaxed_in": "r²SCAN", "starting_structure": "a calculated one from the Alexandria database"}, "values": {"filled_shells": {"Ba 5p": {"electrons_per_atom": 5.9, "centre_eV": -11.14, "lower_mark_eV": -11.6, "upper_mark_eV": -9.6}, "Cu 3d": {"electrons_per_atom": 9.3, "centre_eV": -2.96, "lower_mark_eV": -4.5, "upper_mark_eV": -1.2}, "O 2p": {"electrons_per_atom": 5.3, "centre_eV": -2.47, "lower_mark_eV": -5.2, "upper_mark_eV": -0.8}}, "states_at_the_fermi_level_per_eV_per_atom": 0.088, "mean_states_per_eV_per_atom_in_ranges_from_the_fermi_level": {"−1.5 to 0 eV": 0.97, "−0.3 to 0 eV": 0.11, "0 to 0.3 eV": 0.076, "0 to 1.5 eV": 0.13}, "shares_at_the_fermi_level_percent": {"O 2p": 45, "Cu 3d": 44, "Ba 5d": 1, "the rest": 11}, "states_at_the_fermi_level_per_eV_per_atom_of_its_element": {"Ba 5d": 0.002, "Cu 3d": 0.15, "O 2p": 0.078}}, "ground_state": {"method": "r²SCAN", "program": "our DFT code", "energy_above_hull_meV_per_atom": 66, "magnetic_order": "antiferromagnetic"}, "notes_on_the_results": {"notes": ["Within 1.5 eV of the Fermi level the density of states, per eV and atom and averaged over about 0.1 eV, is highest (1.98) at −1.15 eV. It stays above half of that from −1.63 to −0.68 eV. Within 1.5 eV of the Fermi level it is lowest (0.068) at +0.05 eV.", "The remaining notes are on the crystal's structure and ground state.", "The crystal lies 66 meV per atom above another structure of this formula, one from the Materials Project in space group Cmcm."]}, "run_times": {"this_property": ["Our DFT code, r²SCAN single point with density of states, 2 runs (8 atoms, 9×9×9 k-mesh, 17×17×17 k-mesh for the density of states, spin-polarised): 22 to 23 s each on 16 vCPUs (AMD EPYC).", "Of these, the runs added for the analysis of the shells used 6.1 vCPU-minutes.", "Of these, the runs added for the analysis of the Fermi level used 5.9 vCPU-minutes."]}}